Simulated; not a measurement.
{"formula": "KInSe2", "space_group": "C2/c", "property": "the gap and the moments in a hybrid functional", "method": {"name": "a hybrid functional, starting from the crystal as relaxed in r²SCAN+rVV10", "program": "dft", "settings": {"hybrid": "r2SCAN0"}, "run_in": "r²SCAN0", "as_run": ["The DFT code calculated the crystal as relaxed in r²SCAN+rVV10, with no atom moved, in r²SCAN0, which has 25% exact exchange at every range, with the rest of exchange and correlation from r²SCAN."], "in_general": "Bands and any moments are made self-consistent in the hybrid from the ground state's magnetic order, with atoms held and without spin–orbit coupling. The less a crystal screens, the more exact exchange it needs. In our tests against 125 nonmagnetic solids' measured gaps, HSE06 was mostly nearer where PBE0 gave under 5 eV, which averaged 0.5 too wide. PBE0 was nearer above. Beyond 6.5 eV both fell short. The DFT code gives the levels and the moments, and our own scripts find the band edges among them."}, "notes": ["The DFT code calculated the crystal as relaxed in r²SCAN+rVV10, with no atom moved, in r²SCAN0, which has 25% exact exchange at every range, with the rest of exchange and correlation from r²SCAN."], "structure": {"cell": {"a": 11.438, "b": 11.441, "c": 15.463, "beta": 98.7}, "sites": [["K", "8f", 0.0174, 0.1684, 0.3853], ["K", "8f", 0.232, 0.416, 0.1218], ["In", "8f", 0.1019, 0.1977, 0.6515], ["In", "8f", 0.146, 0.4461, 0.8425], ["Se", "4e", 0, 0.4131, 0.25], ["Se", "4e", 0, 0.9402, 0.25], ["Se", "8f", 0.0587, 0.3107, 0.9495], ["Se", "8f", 0.1989, 0.0599, 0.5505], ["Se", "8f", 0.238, 0.1737, 0.2596]], "relaxed_in": "r²SCAN+rVV10", "starting_structure": "a measured one from the Crystallography Open Database"}, "values": {"band_gap_by_r²SCAN0_in_eV": 3.48}, "notes_on_the_results": {"notes": ["Band gap (r²SCAN0): 3.48 eV, direct, at Γ. r²SCAN+rVV10's own gap is 2.06 eV, and direct."]}, "run_times": {"this_calculation": ["r²SCAN0 single point with band energies (32 atoms, 9 k-points, bands at 5 k-points): 85 s on 32 vCPUs (AMD EPYC)."]}}